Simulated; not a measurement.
{"formula": "BaRhBiSb", "space_group": "Cmcm", "property": "relaxed structure and formation energy", "method": {"name": "r²SCAN+rVV10", "program": "dft"}, "notes": ["A learned potential took the relaxation's first steps, and DFT finished it. No distortion of lower symmetry was looked for, except any that an order of spins or orbitals brings, so the crystal may be unstable against one.", "The values with spin–orbit coupling rest on a further run, with no atom moved. All the others leave it out.", "The hull is built from a list of measured and predicted phases of these elements, in the same method. Most of those were relaxed by a learned potential and then loosely by DFT, which in a few left the potential's cell as it was.", "In our tests the cohesive energies of 22 transition metals missed by 0.4 eV per atom on average, and a compound carries its elements' errors in proportion.", "Without spin–orbit coupling, which lowers free atoms of Tl, Pb, Bi and Po, the cohesive energy is too high.", "The states at the Fermi level are averaged over about 0.1 eV.", "The formation energy is relative to bcc Ba, fcc Rh, rhombohedral Bi and rhombohedral Sb.", "Our list of phases has no other structure of this formula, so none was compared."], "structure": {"cell": {"a": 4.87, "b": 18.944, "c": 4.887}, "sites": [["Ba", "4c", 0, 0.1098, 0.25], ["Rh", "4c", 0, 0.3059, 0.25], ["Bi", "4c", 0, 0.4486, 0.25], ["Sb", "4c", 0, 0.7494, 0.25]], "relaxed_in": "r²SCAN+rVV10", "before_relaxation": {"source": "a calculated one from the Open Quantum Materials Database", "space_group": "Cmcm", "cell": {"a": 4.892, "b": 19.131, "c": 4.945}, "sites": [["Ba", "4c", 0, 0.1106, 0.25], ["Rh", "4c", 0, 0.3065, 0.25], ["Bi", "4c", 0, 0.4491, 0.25], ["Sb", "4c", 0, 0.7485, 0.25]]}}, "values": {"formation_energy_eV_per_atom": -0.818, "energy_above_hull_meV_per_atom": 5, "cohesive_energy_eV_per_atom": 4.17, "band_gap_eV": 0.0, "states_at_fermi_level_per_eV_per_atom": 0.36, "unenhanced_sommerfeld_coefficient_mJ_per_K2_per_mol_of_atoms": 0.84, "density_g_per_cm3": 8.41, "volume_Å3_per_atom": 28.18, "magnetic_order": "none", "formation_energy_with_spin_orbit_eV_per_atom": -0.816, "band_gap_with_spin_orbit_eV": 0.0, "states_at_fermi_level_with_spin_orbit_per_eV_per_atom": 0.36, "dimensions_of_bonding": 3, "is_polar": false, "nearest_neighbours_Å": {"Rh–Sb": 2.66, "Rh–Bi": 2.7, "Ba–Sb": 3.59}, "neighbours": {"Ba": "4 Sb (2 at 3.59 and 2 at 3.62 Å), 6 Bi (4 at 3.62 and 2 at 3.91 Å) and 5 Rh (1 at 3.71 and 4 at 3.80 Å)", "Rh": "4 Sb at 2.66 Å, 1 Bi at 2.70 Å and 5 Ba (1 at 3.71 and 4 at 3.80 Å)", "Bi": "1 Rh at 2.70 Å, 2 Bi at 3.12 Å and 6 Ba (4 at 3.62 and 2 at 3.91 Å)", "Sb": "4 Rh at 2.66 Å, 4 Sb at 3.45 Å and 4 Ba (2 at 3.59 and 2 at 3.62 Å)"}, "lowest_mixture_of_other_formulas": [{"formula": "Ba2Bi3", "space_group": "Immm", "share_of_atoms": 0.417, "formation_energy_eV_per_atom": -0.952, "structure_is_from": "the Materials Project"}, {"formula": "BaRh2Sb2", "space_group": "C2/c", "share_of_atoms": 0.417, "formation_energy_eV_per_atom": -0.811, "structure_is_from": "our own calculations"}, {"formula": "RhSb", "space_group": "Pnma", "share_of_atoms": 0.167, "formation_energy_eV_per_atom": -0.535, "structure_is_from": "the Materials Project"}], "energy_above_that_mixture_meV_per_atom": 5}, "notes_on_the_results": {"notes": ["No lower state came from starting with parallel or opposed spins."], "on_the_method": {"known_error": "On compounds with a large volume per atom in our tests, it missed measured formation enthalpies by 0.06 eV per atom and volumes by 1.7% on average. Its competing phases and elements may have used any of our builds. Put on one zero, their energies agreed within 0.13 meV per atom in nine of ten, but about one magnetic run in fifty ended in another state."}}, "run_times": {"relaxation_and_ground_state": ["The learned potential PET-MAD, first guess at the structure, which DFT may not use (8 atoms): 15 s on 4 vCPUs (AMD EPYC).", "r²SCAN+rVV10 single point, 5 runs (8 atoms): from 11 s (189 k-points, light settings) to 15 s (48 k-points, spin-polarised) on 4 vCPUs, summing to 66 s.", "r²SCAN+rVV10 single point, 8 runs: from 7 s (8 atoms, 189 k-points, spin-polarised, light settings) to 19 s (16 atoms, 96 k-points, spin-polarised, light settings) on 16 vCPUs (AMD EPYC), summing to 94 s.", "r²SCAN+rVV10 relaxation (8 atoms, 160 k-points, 5 steps): 13 s on 16 vCPUs (AMD EPYC).", "r²SCAN+rVV10 single point with band energies (8 atoms, 216 k-points, bands at 202 k-points): 12 s on 16 vCPUs (AMD EPYC).", "r²SCAN+rVV10 single point with density of states (8 atoms, 72 k-points, 576-point k-mesh for the density of states): 14 s on 16 vCPUs (AMD EPYC).", "r²SCAN+rVV10+SOC single point with density of states (8 atoms, 72 k-points, 576-point k-mesh for the density of states): 25 s on 16 vCPUs (AMD EPYC).", "Together these used 48 vCPU-minutes."]}}